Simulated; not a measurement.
{"formula": "Ca2N", "space_group": "R-3m", "property": "relaxed structure and ground state", "method": {"name": "HSEsol", "program": "dft", "in_general": "The crystal is relaxed with density functional theory in a plane-wave PAW code, using HSEsol, a hybrid of PBEsol with a quarter of exact exchange at short range, with spin. DFT starts from a learned potential's guess (PET-MAD or PET-OMat) where that lies near the starting structure, and from the starting structure too where the guess goes far. A few collinear magnetic orders are tried wherever a moment survives, and the relaxation keeps the starting symmetry unless such an order lowers it. All this is at 0 K, for perfectly ordered crystals, without zero-point energy, spin–orbit coupling, a Hubbard U or long-range dispersion forces. Here r²SCAN relaxes each crystal first and searches its magnetic orders. HSEsol then relaxes it again on a coarser k-mesh, and its energy is corrected to the usual mesh by the change that r²SCAN shows between the two. In HSE06, where we tested it, that leaves an error of about 2 meV per atom in an insulator, and up to 20 in a metal. Where both functionals give a crystal no moments and a gap of over 0.15 eV, and r²SCAN shows that the coarser mesh displaces its structure, that is corrected in the same way.", "caveats": ["HSEsol keeps HSE06's screening length, which HSE06's authors chose partly by its agreement with 13 solids' measured band gaps."]}, "notes": ["HSEsol began from r²SCAN's result, and ran on a coarser k-mesh. Its energy is corrected to the usual mesh by the change that r²SCAN shows between the two, which in a metal leaves it uncertain by 5 to 20 meV per atom."], "structure": {"cell": {"a": 3.565, "c": 19.198}, "sites": [["Ca", "6c", 0, 0, 0.2691], ["N", "3a", 0, 0, 0]], "relaxed_in": "HSEsol", "starting_structure": "a measured one from the Crystallography Open Database", "before_relaxation": {"space_group": "R-3m", "cell": {"a": 3.627, "c": 18.972}, "sites": [["Ca", "6c", 0, 0, 0.2663], ["N", "3a", 0, 0, 0]]}}, "values": {"volume_Å3_per_atom": 23.47, "density_g_per_cm3": 2.22, "formation_energy_eV_per_atom": -0.81, "band_gap_eV": 0.0, "magnetic_order": "none"}, "measured": ["Measured at 298 K: a = 3.627 Å and c = 18.972 Å (Baker et al., Acta Crystallographica E, 2001; COD 2200084). The relaxed volume is 2.2% smaller. In the measured cell, the relaxed fractional coordinates put every atom within 0.06 Å of its measured place."], "notes_on_the_results": {"notes": ["Relaxed Ca₂N: space group R-3m, 3 atoms in the primitive cell, 23.47 Å³ per atom, 2.22 g/cm³", "Neighbours: Ca has 3 N at 2.40 Å [CaN₃, with angles of 96°]. N has 6 Ca at 2.40 Å [NCa₆ octahedron, angles 84 to 96°]. The shortest Ca–Ca distance is 3.21 Å.", "The strongest bonds, judged by their lengths, form layers, and the shortest contact between those is Ca–Ca at 4.44 Å.", "Formation energy: −0.810 eV per atom, from fcc Ca (space group Fm-3m) and N₂ molecules.", "Magnetism: no moments.", "r²SCAN had relaxed the crystal to 23.97 Å³ per atom.", "Band gap (HSEsol): none, so it is a metal."]}, "run_times": {"this_calculation": ["r²SCAN single point, 5 runs (3 atoms): from 3 s (432 k-points) to 7 s (3,200 k-points) on 4 vCPUs, summing to 27 s.", "r²SCAN relaxation (3 atoms, 578 k-points, spin-polarised, 6 steps): 10 s on 4 vCPUs (AMD EPYC).", "r²SCAN relaxation (3 atoms, 3,200 k-points, 5 steps): 8 s on 16 vCPUs (AMD EPYC).", "HSEsol relaxation (3 atoms, 432 k-points, 6 steps): 2.6 min on 16 vCPUs (AMD EPYC).", "Together these used 46 vCPU-minutes."]}}